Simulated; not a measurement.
{"film": "amorphous InGaZnO₄ (cooled at 3 K/ps)", "defect": "one added F", "series": "Added F atoms in amorphous InGaZnO₄ (cooled at 3 K/ps), from site to site", "method": "Plane-wave PAW DFT in our DFT code, at the one k-point (¼, ¼, ¼) and at the film's own fixed lattice. r²SCAN found the structures, with the middle of a smooth cutoff at 330 eV in the searches and then at 540 eV. HSE06, DD-PBE0 and HISS are single points at those structures, at 510 eV. DD-PBE0 has 1/ε∞ = 0.275 of exact exchange, by the film's calculated ε∞, and HISS is a double range-separated hybrid. An even number of electrons was relaxed without spin, and then tested for a lower magnetic state in r²SCAN, but not in the hybrids. \"HSE06, relaxed\" is no single point, but has each structure converged again in HSE06. At each charge DFT relaxed starting structures about the site. Where a first round of those gave a form of the wanted sort, with an even number of electrons, a learned potential proposed more. The lowest form of that sort was taken, which needn't be the lowest in the cell. Where hops were searched, it then settled, step by step, into any lower minimum that it reaches with its charge kept, either over less than 0.2 eV or, if that minimum is no hop away, by a way no higher than its lowest hop. The film wasn't annealed about it. Only the ion F⁻ was searched, between the film's atoms or in the place of an O that it pushes out. The first starts lay within about 3.5 Å of the chosen O, and were followed wherever they relaxed to. A formation energy has the Fermi level at the same method's conduction edge, counts F from ½F₂ at rest, and has Kumagai and Oba's correction for a charge's images. The edges are from a 2×2×2 mesh through Γ. Electrons that spread over more than a quarter of the atoms are the band's, and give no value. Atoms' charges and spins, lengths and harmonic wavenumbers are r²SCAN's, the last with all but the defect's own atoms held. A free energy adds the ideal gases, those atoms' modes and an O₂'s spin states, less the chosen O's three modes for each O of the film that those atoms include or replace, and no other change in the film's vibrations or edges. To see whether the glass itself had relaxed, each of r²SCAN's forms was undone and relaxed, which can miss a gain. A form one hop away wasn't, and may include one. It's the end of a hop that was recorded, and others may end lower. In, Ga and Zn count as bonded to O, F or N within 2.65, 2.35 and 2.5 Å, and to Cl within 0.35 more. Two anions are bonded within 2.1 Å, or 2.3 with Cl. A metal's count of O leaves out an added O₂. Its bond to O is broken or made if it passes that length by 0.15 Å on both sides. Coordinates are in Å from the middle of the defect's anions, or from the O that has most of a lone hole, as are a form's distances to the chosen site and to other forms. The film's change leaves out any atom that is added or taken out, with its bonds.", "film's_making": "The film is modelled by 8 cubic, periodic and stoichiometric cells of 168 atoms, with no surface and no hydrogen of their own. A learned potential cooled each from a melt, at 3 K/ps from 1,900 to 700 K, at no pressure. r²SCAN relaxed the cells to zero pressure, though a cube keeps a shear stress of about 1 GPa, and aged them: it put a vacancy (neutral, and +2) or a proton at each O, or a hydride beside each metal atom, relaxed, undid that and relaxed again, and kept any form that was over 0.04 eV lower with no O–O or metal–metal bond. A wider search can still find lower ones. A sputtered or ALD film isn't made so, and its structure may differ.", "known_errors": "At 30 sites of ten such defects in three compositions, r²SCAN's search was repeated with up to twice the starts and other random shakes. Of their 55 forms, 51 kept their energy within 0.05 eV. The other four differed by 0.3 to 0.5 eV (20 to 35% of r²SCAN's mean gap), two each way, so a search can miss a lower form. In cells four times as large, relaxed again in r²SCAN at the lower cutoff and with no new search, 55 formation energies moved by 0.13 eV, and 39 levels by 0.12 (root mean squares; both about 9% of that gap). Those of charged added O, of two holes and of two trapped electrons moved by up to 0.5. At the same structures, 16 r²SCAN levels differed in VASP by 0.04 eV, and 47 formation energies by 0.08 (root mean squares; 3 and 6% of that gap).", "lab_check": "No energy or level of this defect in an amorphous film was compared with a measurement, so those and their trends with composition are unchecked. In crystals, the enthalpies of making ZnF₂ and GaF₃ from their metals' oxides and F₂, with O₂ given off, were compared with measured ones, at 298 K and with r²SCAN's harmonic modes. HSE06's were 2.5% off (0.05 eV for each F; a root mean square), within our bar of 0.2 eV, r²SCAN's and DD-PBE0's 3%, and HISS's 6%. HSE06's gap of amorphous InGaZnO₄ is 21% under measured ones, and DD-PBE0's and HISS's are 8 to 9% over.", "cell": {"atoms": "In24 Ga24 Zn24 O96", "side_Å": 12.9, "film's_density_g/cm³": 5.88}, "site": "cell 7, site 75, an O that was chosen at random, apart from its cell's others", "cell's_gap_eV": {"r²SCAN": 1.55, "HSE06": 2.64, "DD-PBE0": 3.58, "HISS": 3.56, "HSE06, relaxed": 2.7}, "calculated_static_permittivity_in_the_correction": 12.8, "charges": [{"charge": "−1", "starting_structures": "45", "it_is": "a fluoride ion", "its_anions": [{"atom": "F", "its_metals_(and_how_many_O_each_has)": "Ga at 2.07 Å (4 O), In at 2.12 Å (4 O)", "Bader_charge_e": -0.81}], "from_the_chosen_site_Å": 3.22, "film's_change": {"furthest_move": "O by 1.66 Å", "move_over_0.5_Å": "1 O and 1 Zn", "bonds_broken": "1 In–O and 1 Zn–O", "bonds_made": "2 Zn–O"}, "atoms_within_3.5_Å_xyz": "F 0.00 0.00 0.00; Ga -0.37 -2.03 -0.18; In -0.17 1.73 -1.22; O -1.94 -1.50 0.66; O 0.49 2.51 0.63; Ga -0.05 1.57 2.13; O 1.17 -2.37 0.71; Ga -2.73 0.15 0.69; O -0.02 -2.05 -2.00; O -1.88 1.35 1.84; O 0.96 0.05 2.80; O 1.65 1.46 -2.10; O -1.18 0.84 -2.78; In 2.58 -1.09 1.57; O 3.35 0.57 0.52", "its_own_atoms'_wavenumbers_cm⁻¹": [430, 226, 186], "formation_energy_eV": {"r²SCAN": -3.13, "HSE06": -3.08, "DD-PBE0": -3.52, "HISS": -3.66, "HSE06, relaxed": -3.12}, "of_which_the_images'_correction_in_r²SCAN_eV": 0.11, "to_add_for_a_free_energy_eV": {"against": "1 bar of F₂", "100 °C": 0.32}}], "note_on_the_runs": "A run of rough relaxations has up to four, with the time of all and the steps of the longest.", "run_times": ["rough r²SCAN relaxations of a search, in our DFT code, 13 runs (168 to 169 atoms): 101 to 1,052 s each on 4 vCPUs (AMD EPYC, Intel Xeon).", "relaxations with a learned potential, and not DFT (169 atoms): 7 s on one shared H100.", "r²SCAN relaxation and single point, in our DFT code, 2 runs (168 to 169 atoms): 175 to 259 s each on 8 vCPUs (AMD EPYC, Intel Xeon).", "single points in HSE06, DD-PBE0, HISS, with the search for lower states, in our DFT code (169 atoms): 42 s on one H100.", "HSE06 relaxation and single point, in our DFT code (169 atoms): 42 s on one H100.", "r²SCAN force constants by finite differences, in our DFT code, 2 runs (168 to 169 atoms): 209 to 647 s each on 8 vCPUs (AMD EPYC, Intel Xeon).", "the molecule F₂ in each method, with its modes, in our DFT code (2 atoms): 213 s on 8 vCPUs (Intel Xeon).", "rough r²SCAN relaxations of a search, in our DFT code (168 atoms): 84 s on 8 vCPUs (AMD EPYC).", "single points in HSE06, DD-PBE0, HISS, with the search for lower states, in our DFT code (168 atoms): 48 s on one H200.", "HSE06 relaxation and single point, in our DFT code (168 atoms): 33 s on one H200.", "single points in r²SCAN, HSE06, DD-PBE0, HISS, with the search for lower states, in our DFT code (168 atoms): 124 s on one H200.", "single points in HSE06, with the search for lower states, in our DFT code (168 atoms): 36 s on one H200."]}